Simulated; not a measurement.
{"formula": "GeSe2", "space_group": "I-42d", "property": "a dopant's or impurity's charge states, levels and formation energy", "of": {"defect": "interstitial Pd"}, "series": ["Guests between the atoms in GeSe2 (I-42d)", "Pd between the atoms in different crystals"], "results": {"r²SCAN+rVV10": {"method": {"name": "r²SCAN+rVV10 supercell at one k-point, searched from several starting structures in PBEsol, corrected for its size, and set against HSE06's band edges, with the energies of the states that are stable or nearly so from a larger supercell of 96 atoms", "program": "VASP 6.6.1 for the supercells and the alignment of the band edges, and our DFT code for the host's permittivities, gap in HSE06 and competing phases, with our own scripts for the search, the relaxations and the size correction", "known_error": "As it's run here, against 10 measured levels of interstitials (all in Si or Ge), this method was 0.08 eV off on average, or 7% of the gap (18% at worst), where guessing mid-gap is 27% off. Any that it didn't find in the gap (2) count as at its edge. That passed our mark. As it's run here, against 33 measured levels of 4d and 5d metals on a site (21 in Si or Ge), this method was 0.18 eV off on average, or 14% of the gap (35% at worst), and mostly too high, where guessing mid-gap is 26% off. Any that it didn't find in the gap (5) count as at its edge. That passed our mark. The tests of the method as it's run here weren't blind: the calculation, and our rules for which values count, were refined after results on those cases had been seen, though nothing was fitted to them. Formation energies were checked only for 8 interstitial 3d metals in Si, and were 0.43 eV (16%) from measured ones on average, and mostly too low.", "formation_energies": "They are VASP's, all lowered by 0.01 eV, which is our DFT code's difference from it on single points at a charge of 0, each with its own elements. That is because VASP's PAW files here are lighter."}, "values": {"host_band_gap_in_HSE06_eV": 2.38, "stable_charges": [2, 1, 0], "further_charges_may_be_stable": true, "transition_levels": [{"charges": "+2/+1", "above_valence_band_eV": 0.1, "below_conduction_band_eV": 2.28}, {"charges": "+1/0", "above_valence_band_eV": 0.97, "below_conduction_band_eV": 1.41}], "formation_energy_with_fermi_level_at_valence_band_top_eV": {"+2": 0.12, "+1": 0.22, "0": 1.19}, "formation_energy_with_fermi_level_in_mid_gap_eV": null, "growth_for_these_energies": {"favours_the_defect": "most", "chemical_potentials_from_elements_at_0_K_eV": {"Pd": -0.64}, "in_equilibrium_with": ["solid PdGeSe₃ from Alexandria", "solid PdGeSe (structure by analogy)"]}, "unpaired_electrons": {"+2": 0, "+1": 1, "0": 0}}, "bader_charges": {"method": "Bader's partition of r²SCAN+rVV10's density in our DFT code, on VASP's structures and spins, in units of e. They are usually much smaller than formal charges.", "by_the_cell's_charge": {"+2": {"guest": 0.23, "nearest_neighbours": [{"element": "Se", "count": 4, "mean_charge": -0.39, "in_the_perfect_crystal": -0.5}]}, "+1": {"guest": 0.18, "nearest_neighbours": [{"element": "Se", "count": 4, "mean_charge": -0.45, "in_the_perfect_crystal": -0.5}]}, "0": {"guest": 0.02, "nearest_neighbours": [{"element": "Ge", "count": 1, "mean_charge": 0.91, "in_the_perfect_crystal": 1.01}, {"element": "Se", "count": 3, "mean_charge": -0.45, "in_the_perfect_crystal": -0.5}]}}}, "second_code": {"method": "Our DFT code repeated the stable states in r²SCAN+rVV10 as single points on VASP's structures and spins, with its own PAW files and its own energies of the elements. It then searched each for a lower electronic state, with the spin free and the atoms held. The structures, the band edges, any change in a larger supercell and any hydrogen-like estimate are taken from the first calculation, so those aren't checked.", "levels_above_valence_band": {"(+2/+1)": {"VASP_eV": 0.1, "dft_eV": 0.08, "difference_as_percent_of_the_gap": -0.5}, "(+1/0)": {"VASP_eV": 0.97, "dft_eV": 0.98, "difference_as_percent_of_the_gap": 0.4}}, "search_by_charge": {"+2": "It found no state more than 0.05 eV lower.", "+1": "It found no state more than 0.05 eV lower.", "0": "It found no state more than 0.05 eV lower."}}, "g0w0": {"method": "Our DFT code ran G₀W₀ from r²SCAN, without spin–orbit coupling, on the host's own cell, with a k-mesh of 4×4×4, and on the defect's closed shells, with the supercell's 48 sites and one k-point. A closed shell's quasiparticle gives the level with the atoms held, and our own code corrects that for the cell's size, taking its charge as a point. VASP's energy of the relaxation that follows is added where an electron leaves, and subtracted where one arrives. A level that takes several electrons at once is the mean of its steps. These levels weren't converged in the cell's size or checked against measurements, and a d or f level can depend strongly on the functional from which G₀W₀ starts.", "host's_gap_eV": 2.7, "levels": {"(+2/+1)": {"r²SCAN+rVV10's_level_as_percent_of_HSE06's_gap": 4, "G₀W₀'s_level_above_its_valence_band_eV": 0.11, "as_percent_of_its_gap": 4, "steps": [{"from_charge": 2, "to_charge": 1, "G₀W₀'s_level_with_the_atoms_held_eV": 0.36, "r²SCAN+rVV10's_relaxation_energy_eV": 0.18, "change_in_a_larger_supercell_eV": -0.07}]}, "(+1/0)": {"r²SCAN+rVV10's_level_as_percent_of_HSE06's_gap": 41, "G₀W₀'s_level_above_its_valence_band_eV": 0.99, "as_percent_of_its_gap": 37, "steps": [{"from_charge": 0, "to_charge": 1, "G₀W₀'s_level_with_the_atoms_held_eV": 0.17, "r²SCAN+rVV10's_relaxation_energy_eV": 0.8, "change_in_a_larger_supercell_eV": 0.03}]}}}}, "HSE06": {"method": {"name": "HSE06 supercell at one k-point, with the atoms relaxed from where r²SCAN+rVV10 left them after a search in PBEsol, and corrected for its size, with r²SCAN+rVV10's changes of energy in a larger supercell of 96 atoms", "program": "Our DFT code, after the semilocal runs in VASP 6.6.1, with our own scripts for the search, the relaxations and the size correction", "known_error": "As it's run here, against 9 measured levels of interstitials (all in Si or Ge), this method was 0.13 eV off on average, or 12% of the gap (28% at worst), where guessing mid-gap is 26% off. Any that it didn't find in the gap (2) count as at its edge. That missed our pass mark, since it lacked over a fifth of the levels. It gave no value for 1 more. As it's run here, against 33 measured levels of 4d and 5d metals on a site (21 in Si or Ge), this method was 0.12 eV off on average, or 10% of the gap (32% at worst), and mostly too high, where guessing mid-gap is 26% off. Any that it didn't find in the gap (6) count as at its edge. That passed our mark. The tests of the method as it's run here weren't blind: the calculation, and our rules for which values count, were refined after results on those cases had been seen, though nothing was fitted to them."}, "values": {"host_band_gap_eV": 2.44, "stable_charges": [1, 0], "further_charges_may_be_stable": true, "transition_levels": [{"charges": "+1/0", "above_valence_band_eV": 1.12, "below_conduction_band_eV": 1.32}], "capture_of_a_carrier": {"charge_before": 1, "captures": "electron", "zero_phonon_line_eV": 1.32, "relaxation_energy_eV": 0.24, "mean_phonon_energy_meV": 16, "huang_rhys_factor": null, "classical_barrier_to_nonradiative_capture_eV": 1.21, "emission_peak_if_radiative_eV": 1.08, "emission_width_at_300_K_eV": 0.27}}}, "DD-RSH-CAM": {"method": {"name": "DD-RSH-CAM supercell at one k-point, with the atoms relaxed from where r²SCAN+rVV10 left them after a search in PBEsol, and corrected for its size, with r²SCAN+rVV10's changes of energy in a larger supercell of 96 atoms", "program": "Our DFT code, after the semilocal runs in VASP 6.6.1, with our own scripts for the search, the relaxations and the size correction", "known_error": "As it's run here, against 9 measured levels of interstitials (all in Si or Ge), this method was 0.23 eV off on average, or 20% of the gap (54% at worst), and mostly too high, where guessing mid-gap is 26% off. Any that it didn't find in the gap (2) count as at its edge. That missed our pass mark, since it lacked over a fifth of the levels. It gave no value for 1 more. As it's run here, against 31 measured levels of 4d and 5d metals on a site (21 in Si or Ge), this method was 0.17 eV off on average, or 13% of the gap (32% at worst), and mostly too high, where guessing mid-gap is 25% off. Any that it didn't find in the gap (6) count as at its edge. That passed our mark. It gave no value for 2 more. The tests of the method as it's run here weren't blind: the calculation, and our rules for which values count, were refined after results on those cases had been seen, though nothing was fitted to them."}, "values": {"host_band_gap_eV": 2.85, "stable_charges": [1, 0], "further_charges_may_be_stable": true, "transition_levels": [{"charges": "+1/0", "above_valence_band_eV": 1.54, "below_conduction_band_eV": 1.31}], "capture_of_a_carrier": {"charge_before": 0, "captures": "hole", "zero_phonon_line_eV": 1.54, "relaxation_energy_eV": 1.31, "mean_phonon_energy_meV": null, "huang_rhys_factor": null, "classical_barrier_to_nonradiative_capture_eV": null, "emission_peak_if_radiative_eV": null, "emission_width_at_300_K_eV": null}}}}, "agreement": "The functionals r²SCAN+rVV10, HSE06 and DD-RSH-CAM agree that this defect can turn positive (a donor level), but not on its charges: in r²SCAN+rVV10 it is stable at a charge of +2, +1 and 0; in HSE06 and DD-RSH-CAM at +1 and 0. A level counts here however deep it is, and needn't dope the crystal. Further charges may be stable in each. The one level that can be compared is (+1/0): r²SCAN+rVV10, HSE06 and DD-RSH-CAM put it 41%, 46% and 54% of the way up their gaps, and differ by 13% of the gap. These results aren't independent: the hybrids start from r²SCAN+rVV10's structures and spins, or from each other's, and try no other charge, and r²SCAN+rVV10 takes HSE06's band edges.", "explaining_quantities": {"about": "These are for the first supercell, and the charges that came out stable, except those whose energy is only an estimate. Each functional relaxes from the last one's structure, and stops once it's predicted to gain under 8 meV more (16 in r²SCAN, after its first step), so distances may be a few hundredths of an Å off its own minimum, or still the last one's. One k-point can split bonds that should be equal, by as much as 6% for a soft centre in a narrow gap, and so a splitting of that size doesn't show a real distortion. A guest's move off its site may be false too. Orbitals are Kohn–Sham ones at the supercell's one k-point, which misses the band edges, and count from that functional's own valence-band top with no correction for the cell's charge, so they aren't transition levels. The nearest atoms needn't all be bonded.", "host_band_edges_on_r²SCAN+rVV10's_structure_with_the_mean_potentials_aligned": {"r²SCAN+rVV10": {"valence_band_top_eV": 0.0, "conduction_band_bottom_eV": 1.8}, "HSE06": {"valence_band_top_eV": -0.28, "conduction_band_bottom_eV": 2.09}}, "host_static_permittivity_in_r²SCAN_principal_values": [9.4, 9.4, 10.5], "r²SCAN+rVV10": {"moments_and_shares": "within VASP's atomic spheres", "by_charge": {"+2": {"nearest_atoms_Å": {"Se": [2.46, 2.47, 2.49, 2.49]}, "largest_move_of_a_host_atom_Å": 0.2, "the_cell's_moment_μB": 0, "highest_filled_orbital": {"eV": -0.13, "percent_on_the_guest": 6}, "lowest_empty_orbital": {"eV": 0.36, "percent_on_the_guest": 45}}, "+1": {"nearest_atoms_Å": {"Se": [2.49, 2.51, 2.51, 2.52]}, "largest_move_of_a_host_atom_Å": 0.15, "the_cell's_moment_μB": 1, "moment_on_the_guest_μB": 0.51, "highest_filled_orbital": {"eV": 0.21, "percent_on_the_guest": 42}, "lowest_empty_orbital": {"eV": 0.88, "percent_on_the_guest": 60}}, "0": {"nearest_atoms_Å": {"Se": [2.38, 2.51, 2.84], "Ge": [2.45]}, "largest_move_of_a_host_atom_Å": 0.89, "the_cell's_moment_μB": 0, "highest_filled_orbital": {"eV": 0.11, "percent_on_the_guest": 26}, "lowest_empty_orbital": {"eV": 1.72, "percent_on_the_guest": 21}}}}, "HSE06": {"moments_and_shares": "Hirshfeld's and Voronoi's, in our DFT code", "by_charge": {"+1": {"nearest_atoms_Å": {"Se": [2.51, 2.52, 2.53, 2.54]}, "largest_move_of_a_host_atom_Å": 0.16, "the_cell's_moment_μB": 1, "moment_on_the_guest_μB": 0.6, "highest_filled_orbital": {"eV": 0.02, "percent_on_the_guest": 22}, "lowest_empty_orbital": {"eV": 1.67, "percent_on_the_guest": 53}}, "0": {"nearest_atoms_Å": {"Se": [2.38, 2.5, 2.87], "Ge": [2.43]}, "largest_move_of_a_host_atom_Å": 0.86, "the_cell's_moment_μB": 0, "highest_filled_orbital": {"eV": 0.11, "percent_on_the_guest": 15}, "lowest_empty_orbital": {"eV": 2.38, "percent_on_the_guest": 14}}}}, "DD-RSH-CAM": {"moments_and_shares": "Hirshfeld's and Voronoi's, in our DFT code", "by_charge": {"+1": {"nearest_atoms_Å": {"Se": [2.55, 2.56, 2.57, 2.58]}, "largest_move_of_a_host_atom_Å": 0.2, "the_cell's_moment_μB": 1, "moment_on_the_guest_μB": 0.73, "highest_filled_orbital": {"eV": -0.14, "percent_on_the_guest": 8}, "lowest_empty_orbital": {"eV": 2.56, "percent_on_the_guest": 56}}, "0": {"nearest_atoms_Å": {"Se": [2.37, 2.5, 2.94], "Ge": [2.42]}, "largest_move_of_a_host_atom_Å": 0.84, "the_cell's_moment_μB": 0, "highest_filled_orbital": {"eV": 0.12, "percent_on_the_guest": 14}, "lowest_empty_orbital": {"eV": 2.82, "percent_on_the_guest": 13}}}}}, "structure": {"host": {"relaxed_in": "r²SCAN+rVV10", "relaxed_by": "our DFT code", "cell": {"a": 5.793, "c": 9.642}, "sites": [["Ge", "4a", 0, 0, 0], ["Se", "8d", 0.2477, 0.25, 0.125]], "starting_structure": "a calculated one from the Materials Project"}, "defect_in_r²SCAN+rVV10": {"supercell_vectors_Å": [[-11.586, 0.0, 0.0], [0.0, -11.586, 0.0], [-5.793, -5.793, 9.642]], "the_16_nearest_atoms_from_the_guest_by_charge_Å": {"+2": [["Se", 1.56, -1.52, -1.14], ["Se", 1.5, 1.56, 1.19], ["Se", -1.52, -1.55, 1.21], ["Se", -1.57, 1.53, -1.17], ["Ge", -0.05, -2.91, -2.39], ["Ge", -2.91, 0.07, 2.44], ["Ge", 0.01, 2.93, -2.42], ["Ge", 2.91, -0.01, 2.45], ["Se", -1.46, -1.4, -3.52], ["Se", 1.44, 1.42, -3.54], ["Se", 1.4, -1.42, 3.58], ["Se", -1.42, 1.49, 3.59], ["Ge", 2.95, 3.01, -0.09], ["Ge", 2.97, -2.99, 0.16], ["Ge", -3.01, -2.97, -0.06], ["Ge", -3.0, 3.0, 0.1]], "+1": [["Se", 1.57, -1.5, -1.23], ["Se", 1.47, 1.56, 1.3], ["Se", -1.57, 1.51, -1.26], ["Se", -1.48, -1.56, 1.32], ["Ge", -0.02, -2.91, -2.4], ["Ge", 0.01, 2.92, -2.43], ["Ge", -2.9, 0.04, 2.46], ["Ge", 2.91, 0.0, 2.46], ["Se", -1.46, -1.42, -3.55], ["Se", 1.45, 1.43, -3.57], ["Se", 1.43, -1.42, 3.63], ["Ge", -2.95, -2.94, 0.01], ["Ge", 2.93, 2.96, -0.01], ["Ge", 2.95, -2.95, 0.1], ["Se", -1.42, 1.47, 3.63], ["Ge", -2.95, 2.96, 0.06]], "0": [["Se", -0.39, 1.92, -1.36], ["Ge", -1.65, -0.5, -1.74], ["Se", -0.6, -1.77, 1.67], ["Se", 2.16, 1.17, 1.42], ["Se", 2.4, -1.78, -0.91], ["Ge", -1.89, 2.88, 0.2], ["Se", -3.29, 1.27, 1.29], ["Se", -0.5, -1.9, -3.33], ["Ge", -2.02, -3.28, 0.42], ["Ge", 0.87, 2.71, 2.73], ["Se", -3.4, -1.9, -0.85], ["Se", -0.52, 1.19, 3.9], ["Se", 2.36, 1.04, -3.38], ["Ge", 1.03, -3.16, 2.81], ["Ge", 3.84, -0.35, -2.16], ["Se", -3.16, 0.96, -3.03]]}}}, "notes": {"on all the methods": ["Charges from +4 to 0 were calculated, in a supercell of 48 atoms whose images lie 11.6 Å apart. There, at one mean-value k-point, away from Γ, VASP relaxed 104 defect structures with PBEsol, and then, with r²SCAN+rVV10, the best at each charge that the defect held. A relaxation stops, often at its first step in the second functional, once it is predicted to gain under 4 meV more in the first or 8 meV in the second (16 after its first step), and that gain is counted. One that runs out of steps may have up to 50 meV left. The size correction (after Kumagai and Oba) uses a static permittivity of 9.4 to 10.5 by axis. Of the structures in PBEsol, 72 began from random places, at charges of +2, +1 and 0. An earlier best structure at each such charge was also relaxed further in PBEsol, towards a tolerance of 0.2 meV. Where PBEsol left other forms near the best there, the lowest few were relaxed in r²SCAN+rVV10 too. Last, five in PBEsol began from the best structure of a nearby charge. That stage, with its finds carried to nearby charges, lowered the first supercell's own state by 0.06 eV at 0. Since the first supercell's size can decide between close structures, two more of them, at charges of +1 and 0, were relaxed in r²SCAN+rVV10 in a larger one too. No clearly lower state came of that.", "Only its likeliest places and some random ones were calculated, so a lower one may have been missed.", "A guest that takes a host atom's site, and leaves that atom between the others, can count as this defect too, but the search often misses such forms. The values aren't compared with those of the two as separate defects, which may cost less.", "Only the nearest neighbours are listed, so longer bonds may be left out.", "Every value leaves out spin–orbit coupling, which in r²SCAN+rVV10 narrows the host's gap by 0.06 eV (4%).", "The host was relaxed with its symmetry kept. On a coarser k-mesh that both codes took, VASP's gap with the supercell's PAW files differs from our DFT code's in HSE06 by +0.000 eV (+0.0%), and in DD-RSH-CAM by −0.019 eV (−0.7%).", "DD-RSH-CAM's share of exact exchange comes from the electronic permittivity in r²SCAN, and wasn't made self-consistent. Fitted to the screening in the random-phase approximation on r²SCAN's bands, its inverse range is 1.19 Å⁻¹.", "The search can still miss a lower structure. In 91 settled defects of a random sample, twelve further random starting structures at each charge that they held lowered the least energy at some Fermi level by over 0.1 eV in 11, in r²SCAN's first supercell. The median of those falls was 0.4 eV (17% of the gap), and the largest 1.9 eV. Counting unstable charges too, 27 of 424 states fell by over 0.1 eV. This record's search had one more round than was tested there, and how often that still misses a structure wasn't measured.", "At a charge of 0, the search's last stage replaced its earlier state, for a gain of under 0.5 eV. That earlier state could still be the lower in a larger supercell or a hybrid.", "To scale any error here, 0.1 eV is 4.2% of this crystal's gap in HSE06. The tests and other runs of ours that the methods' notes cite mostly used earlier builds of the programs."], "on r²SCAN+rVV10": ["Aligned by the mean electrostatic potential, HSE06's valence-band top lies 0.28 eV below r²SCAN+rVV10's, and its conduction-band bottom 0.29 eV above r²SCAN+rVV10's, whose gap is 1.80 eV with the supercell's settings. Unless it is said below, a deep level stays put while those edges move, so its depth changes by that edge's shift.", "With r²SCAN+rVV10, VASP also relaxed the states that are stable or nearly so in a larger supercell, of 96 atoms whose images lie 15.1 Å apart, and corrected them likewise. That changed their energies by +0.08 eV at +2, +0.01 eV at +1 and +0.04 eV at 0. The results include those changes, while the structures and the relaxation that follows a capture are the first cell's. Any other charge takes the change of the nearest one that was repeated. Counting from the valence-band top, the first cell alone gave (+2/+1) at 0.16 eV; (+1/0) at 0.94 eV.", "At a charge of +2, it has 4 Se at 2.46 to 2.49 Å. At a charge of +1, with one unpaired electron and 61% of the atoms' spin on one Pd, it has 4 Se at 2.49 to 2.52 Å. At a charge of 0, it has 3 Se at 2.38 to 2.84 Å and 1 Ge at 2.45 Å, and one Se atom has moved 0.9 Å away from it.", "From its element at 0 K, whatever else that would form, it costs 0.64 eV less.", "At a charge of +1 the defect can capture an electron from the conduction-band bottom, which frees 1.41 eV. Its luminescence isn't settled, since in one parabola the forces would account for under half of the relaxation within the cell (as where a bond forms or breaks, or more rarely where one k-point sets the two states' unlike orientations apart in energy). The atoms then move, by 16.6 amu^½ Å in mass-weighted distance. Any error in HSE06's gap passes into these energies.", "Where Pd has a partly filled d or f shell, its levels are less sure, since r²SCAN misplaces such a shell. That near the valence-band top, and at so high a charge, (+2/+1) may not lie in the gap at all, given the error of the correction for the cell's size. The search stops at a charge of 0, though the defect may have room for more electrons. So a level may be missing, and the formation energy too high where the Fermi level is high.", "These numbers aren't settled, and are only for information. In mid-gap the formation energy came out at 1.19 eV.", "With the Fermi level at the valence-band top, the formation energy is 2.34 eV at a charge of +4 and 1.63 eV at +3. By these runs those charges are never stable, and in a larger cell the defect may not keep them.", "The level (+2/+1) lies inside r²SCAN's own valence band, and would leave the gap if it moved with that edge to HSE06's.", "The chemical potentials rest on energies at 0 K in r²SCAN+rVV10, by our DFT code, of the elements, the host and any competing phases, each relaxed within its symmetry and searched for lower magnetic states in small cells. Those phases were picked from lists of known and predicted crystals by earlier calculations and learned potentials' estimates, so one may have been missed. Unmeasured cells that seem to be only the host with a little of the guest weren't counted.", "The potentials depend on a compound of which our lists have no measured structure. If it isn't really so stable, the defect would usually cost less."], "on HSE06": ["Our DFT code then relaxed the perfect cell and five of the defect's structures in HSE06, on the same lattice but without dispersion forces. The perfect cell's atoms moved by up to 0.02 Å, which gained 0.05 eV, and the defect's structures were given the same moves beforehand. The valence-band top and the gap of 2.44 eV are HSE06's by our DFT code for the crystal's own cell, whose atoms were relaxed likewise, but on a k-mesh and with its symmetry kept. That widened the gap by 0.07 eV.", "At each structure's end our DFT code searched for a lower electronic state, with the net spin free. The atoms were held in that search, so it can miss a state that is lower only once they have moved. For the states that count it found none more than 0.03 eV lower.", "With r²SCAN+rVV10, VASP also relaxed the states that are stable or nearly so in a larger supercell, of 96 atoms whose images lie 15.1 Å apart, and corrected them likewise. That changed their energies by +0.08 eV at +2, +0.01 eV at +1 and +0.04 eV at 0. HSE06 wasn't run in that cell, and its energies at those charges are given the same changes. Any other charge takes the change of the nearest one that was repeated.", "As the Fermi level rises through the gap, the defect's charge goes from +1 to 0. (+1/0) lies 1.12 eV above the valence-band top and 1.32 eV below the conduction-band bottom. No negative state was found to be stable in the gap.", "Counting from the valence-band top, the study from r²SCAN+rVV10's energies, in HSE06's gap of 2.38 eV on r²SCAN's structure, has (+2/+1) at 0.10 eV; (+1/0) at 0.97 eV.", "At a charge of +1, with one unpaired electron and 60% of the atoms' spin on one Pd, it has 4 Se at 2.51 to 2.54 Å. At a charge of 0, it has 3 Se at 2.38 to 2.87 Å and 1 Ge at 2.43 Å, and one Se atom has moved 0.9 Å away from it.", "The defect's own relaxation in HSE06 gained 0.17 eV at +4, 0.06 eV at +3, 0.02 eV at +2, 0.02 eV at +1 and 0.03 eV at 0.", "At a charge of +1 the defect can capture an electron from the conduction-band bottom, which frees 1.32 eV. The atoms then move, by 16.5 amu^½ Å in mass-weighted distance, and give 0.24 eV to phonons, so the emission peaks at 1.08 eV. Of that relaxation, 0.07 eV is the correction for the cell's size, mostly for the ions' polarisation beyond it. The motion and its forces are only those within the cell. By the forces that set off that motion, the phonons' mean energy is 16 meV. That makes the band 0.15 eV wide at half its height in the cold, and 0.27 eV at 300 K. The two states' parabolas cross 1.2 eV up, which is the classical barrier to capture without light. Any error in HSE06's gap passes into these energies. Stiff modes rule the phonons' mean energy, and far softer ones the atoms' motion, so that Huang–Rhys factor can't be trusted. This isn't the light of a transition within Pd's own d or f shells, which wasn't calculated. This hybrid's light, as it's calculated here, wasn't checked against measurement.", "Where Pd has a partly filled d or f shell, its levels are less sure, since its starting structures and spins come from semilocal functionals, and a hybrid too can misplace such a shell. The search stops at a charge of 0, though the defect may have room for more electrons. So a level may be missing where the Fermi level is high.", "HSE06 often makes so wide a gap too narrow, by a few tenths of an eV or, in the widest, by over 2 eV, so levels may lie further from one edge or both than is given, and one just inside the true gap may be missed."], "on DD-RSH-CAM": ["Our DFT code then relaxed the perfect cell and five of the defect's structures in DD-RSH-CAM, on the same lattice but without dispersion forces. The perfect cell's atoms moved by up to 0.02 Å, which gained 0.07 eV, and the defect's structures were given the same moves beforehand. The valence-band top and the gap of 2.85 eV are DD-RSH-CAM's by our DFT code for the crystal's own cell, whose atoms were relaxed likewise, but on a k-mesh and with its symmetry kept. That widened the gap by 0.09 eV. DD-RSH-CAM's share of exact exchange falls from 100% at short range to 14% at long range, which is the inverse of the crystal's electronic permittivity, and is half way between at 0.4 Å.", "At each structure's end our DFT code searched for a lower electronic state, with the net spin free. The atoms were held in that search, so it can miss a state that is lower only once they have moved. For the states that count it found none more than 0.03 eV lower.", "With r²SCAN+rVV10, VASP also relaxed the states that are stable or nearly so in a larger supercell, of 96 atoms whose images lie 15.1 Å apart, and corrected them likewise. That changed their energies by +0.08 eV at +2, +0.01 eV at +1 and +0.04 eV at 0. DD-RSH-CAM wasn't run in that cell, and its energies at those charges are given the same changes. Any other charge takes the change of the nearest one that was repeated.", "As the Fermi level rises through the gap, the defect's charge goes from +1 to 0. (+1/0) lies 1.54 eV above the valence-band top and 1.31 eV below the conduction-band bottom. No negative state was found to be stable in the gap.", "Counting from the valence-band top, the study from r²SCAN+rVV10's energies, in HSE06's gap of 2.4 eV, has (+2/+1) at 0.10 eV; (+1/0) at 0.97 eV. That puts (+2/+1) 2.28 eV and (+1/0) 1.41 eV below HSE06's conduction-band bottom.", "At a charge of +1, with one unpaired electron and 72% of the atoms' spin on one Pd, it has 4 Se at 2.55 to 2.58 Å. At a charge of 0, it has 2 Se at 2.37 to 2.50 Å and 1 Ge at 2.42 Å, and one Se atom has moved 0.8 Å away from it.", "The defect's own relaxation in DD-RSH-CAM gained 0.16 eV at +4, 0.10 eV at +3, 0.02 eV at +2, 0.03 eV at +1 and 0.03 eV at 0.", "At a charge of 0 the defect can capture a hole from the valence-band top, which frees 1.54 eV. The atoms then move, by 16.3 amu^½ Å in mass-weighted distance, and give 1.31 eV to phonons, so the emission peaks at 0.22 eV. Of that relaxation, 0.05 eV is the correction for the cell's size, mostly for the ions' polarisation beyond it. The motion and its forces are only those within the cell. Any error in DD-RSH-CAM's gap passes into these energies. So this capture's relaxation probably includes a step from one well to another, which one pair of parabolas doesn't describe, and no phonon energy, Huang–Rhys factor, barrier or width is given. This isn't the light of a transition within Pd's own d or f shells, which wasn't calculated. By these energies so much of what the capture frees goes to phonons that it would hardly give light, so its peak is only for information. This hybrid's light, as it's calculated here, wasn't checked against measurement.", "Where Pd has a partly filled d or f shell, its levels are less sure, since its starting structures and spins come from semilocal functionals, and a hybrid too can misplace such a shell. The search stops at a charge of 0, though the defect may have room for more electrons. So a level may be missing where the Fermi level is high."]}, "run_times": ["HSE06 single point, with a search for lower states, in our DFT code, 2 runs (48 to 49 atoms): 313 to 447 s each on 8 vCPUs (Intel Xeon).", "HSE06 relaxation, with a search for lower states, in our DFT code, 8 runs (48 to 49 atoms): 282 to 2,042 s each on 8 vCPUs (AMD EPYC, Intel Xeon).", "HSE06 band edges of the host in our DFT code, 2 runs (6 atoms): 10 to 18 s each on 16 vCPUs (AMD EPYC, Intel Xeon).", "HSE06 relaxation of the host's own cell in our DFT code (6 atoms): 11 s on 8 vCPUs (AMD EPYC).", "DD-RSH-CAM single point, with a search for lower states, in our DFT code, 2 runs (48 to 49 atoms): 631 to 1,060 s each on 8 vCPUs (Intel Xeon).", "DD-RSH-CAM relaxation, with a search for lower states, in our DFT code, 8 runs (48 to 49 atoms): 526 to 3,824 s each on 8 vCPUs (AMD EPYC, Intel Xeon).", "DD-RSH-CAM band edges of the host in our DFT code, 2 runs (6 atoms): 14 to 26 s each on 16 vCPUs (AMD EPYC, Intel Xeon).", "DD-RSH-CAM relaxation of the host's own cell in our DFT code (6 atoms): 17 s on 8 vCPUs (AMD EPYC).", "HSE06 single point of a reference in our DFT code (1 atoms): 12 s on 8 vCPUs (AMD EPYC).", "r²SCAN+rVV10 single point, with a search for lower states, in our DFT code, 4 runs (48 to 49 atoms): 44 to 223 s each on 8 vCPUs (AMD EPYC, Intel Xeon).", "r²SCAN+rVV10 single point of a reference in our DFT code (1 atoms): 4 s on 8 vCPUs (AMD EPYC).", "G₀W₀ of the host in our DFT code (6 atoms): 13 s on 16 vCPUs (AMD EPYC).", "G₀W₀ of a doped supercell in our DFT code, 2 runs (49 atoms): 58 to 95 s each on 16 vCPUs (AMD EPYC, Intel Xeon)."]}